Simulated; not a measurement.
{"property": "charge levels of a point defect", "host": "rhombohedral LaAlO₃", "formula": "LaAlO3", "space_group": "R-3c", "defect": "N on a site of O", "symbol": "N_O", "method": "The defects' values and the gaps are calculated by DFT, and not measured. The main ones are the hybrid HSE06's, with PBE0's and r²SCAN's beside them where those were obtained. The program is the DFT code, a plane-wave PAW code, at 420 eV, with one mean-value k-point in each supercell. In every functional the cell is held at r²SCAN's lattice, and the host's sites and the distances between them are r²SCAN's. At each charge r²SCAN relaxed many starts in the small cell (sites, bonds made or broken, spins and random moves), and the best of those in the main cell. HSE06 then relaxed the best few at the charges that might be stable, with further starts where a carrier might settle on one atom. PBE0, whose gap is wider, relaxed HSE06's lowest states again. Charged cells have Kumagai and Oba's correction (Phys. Rev. B 89, 195205), by our own code, with the static permittivity. Band edges are the perfect crystal's in the same functional, a hybrid's from a coarse mesh plus r²SCAN's change to a fine one, and they aren't shifted to the measured gap. A hybrid's band edges have the atoms where its own relaxed perfect supercell has them. As a check of the size, r²SCAN's lowest structures were relaxed again in the large cell. There is no spin–orbit coupling, dispersion term or vibrational energy. Each run's spin is collinear and fixed. Open shells with no net spin were tried only on dangling bonds in a covalent crystal, or where some moments had turned over by themselves. Holes on separate anions were mostly tried only with parallel spins, so their net spin is undecided.", "known_error": "Against 60 measured levels of pairs, most of them in Si and none a deep one in an oxide, this method's HSE06 missed by 0.09 eV on average and by at most 0.42, so close levels or spins may be in the wrong order, and 14 of the 60 came out metastable or at or beyond a band's edge. Against 18 measured binding energies HSE06 missed by 0.21 eV on average and by at most 0.74, nearly always binding too strongly. Other functionals' values weren't checked against measurements. Levels in wide-gap oxides and nitrides are probably less sure, since they move with the share of exact exchange. The large cell moved about 95% of r²SCAN's levels and bindings by 0.09 eV or less, though it tends to move a layered host's further. Searching 61 defects again, with three times the random moves, found a lower state in HSE06 for 5 of them, by 0.2 to 0.5 eV, and at 7 of 183 stable charges.", "definitions": "Each charge has the lowest sites, shape and spin that were found for it, so a level may join states on unlike sites. Levels are thermodynamic. Stable charges, structures and unlabelled values are HSE06's. A level at or just beyond an edge is of a localised state, and may lie inside the real gap, above all where HSE06's is too narrow. Another functional's values are for the same charges, from its own valence band, and may lie outside its own gap. They're left out where no such state was obtained in it, or its lowest isn't counted. A state isn't counted if a carrier has over 30% of its weight spread on the far half of the atoms, so shallow, hydrogen-like levels are missing, and such a donor or acceptor shows as charged across the gap. Nor is one in which the host breaks down at an extreme charge, by joining its anions with more holes than the parts bring or by further atoms leaving their sites, though most that have a milder charge's shape do count, as do most pairs with v_O at +2. Such states weren't searched in full. Where a note says that a state is so much lower as another defect, with its parts further apart or in a distorted cell, that is before any charge correction. A state's energy is its cell's less the perfect cell's, with its electrons exchanged at the valence band's top and no reservoir for its atoms. Its nearest atoms are in Å from its middle. An atom's moment is the spin in its share of the cell, which can be a neighbour's dangling bond's. A small v is a vacancy.", "notes_with_values_in_HSE06_unless_they_name_another_method": ["Some of these results are doubtful; see the notes after them."], "band_gap_eV": {"HSE06": 5.46, "PBE0": 6.2, "r2SCAN": 4.4}, "stable_charges_in_HSE06": [4, 3, 0, -1], "charge_transition_levels": [{"transition": "(+4/+3)", "above_valence_band_eV": {"HSE06": 0.5, "PBE0": 0.88, "r2SCAN": 0.05}, "below_conduction_band_in_HSE06_eV": 4.97}, {"transition": "(+3/0)", "above_valence_band_eV": {"HSE06": 1.33, "PBE0": 1.71, "r2SCAN": 0.42, "r2SCAN_in_the_large_cell": 0.46}, "below_conduction_band_in_HSE06_eV": 4.13}, {"transition": "(0/-1)", "above_valence_band_eV": {"HSE06": 1.95, "PBE0": 2.34, "r2SCAN": 1.26, "r2SCAN_in_the_large_cell": 1.26}, "below_conduction_band_in_HSE06_eV": 3.52}], "levels_of_metastable_charges_between": [{"transition": "(+3/+2)", "above_valence_band_eV": {"HSE06": 1.35, "PBE0": 1.72, "r2SCAN": 0.37, "r2SCAN_in_the_large_cell": 0.42}, "below_conduction_band_in_HSE06_eV": 4.12}, {"transition": "(+2/+1)", "above_valence_band_eV": {"HSE06": 1.39, "PBE0": 1.76, "r2SCAN": 0.25, "r2SCAN_in_the_large_cell": 0.31}, "below_conduction_band_in_HSE06_eV": 4.08}, {"transition": "(+1/0)", "above_valence_band_eV": {"HSE06": 1.26, "PBE0": 1.64, "r2SCAN": 0.63, "r2SCAN_in_the_large_cell": 0.63}, "below_conduction_band_in_HSE06_eV": 4.21}], "states": [{"method": "HSE06", "charge": 5, "stable_for_fermi_levels_eV": null, "net_spin_μB": 0, "structure": "One N lies 0.90 Å from a 6-fold site of O, with 2 O at 1.26 Å and 2 La at 2.64 to 2.65 Å. Of the host's other atoms, these have drawn apart: Al–O from 1.90 to 2.67 Å and O–Al from 1.90 to 2.62 Å.", "energy_eV": {"HSE06": 182.109}, "of_which_Kumagai_Oba_correction_eV": 1.708}, {"method": "HSE06", "charge": 4, "stable_for_fermi_levels_eV": [0.0, 0.5], "net_spin_μB": 1, "structure": "One N lies 0.83 Å from a 6-fold site of O, with 2 O at 1.34 Å, 2 Al at 2.28 to 2.30 Å and 2 La at 2.58 to 2.60 Å. Of the host's other atoms, these have drawn apart: Al–O from 1.90 to 2.62 Å and O–Al from 1.90 to 2.59 Å. Its largest moments, in μB, are 0.55 on N, 0.18 on O and 0.18 on O.", "energy_eV": {"HSE06": 182.004}, "of_which_Kumagai_Oba_correction_eV": 1.061, "nearest_atoms": ["N 0.00 0.00 0.00", "O -0.57 -1.19 -0.22", "O -0.53 0.57 1.10", "Al 0.59 2.09 0.70", "Al 0.60 -1.39 -1.73", "La 0.69 -1.47 2.01", "La -2.50 0.42 -0.57", "O -0.86 2.54 -0.40", "O -0.72 -0.40 -2.61", "O 1.89 1.13 1.65", "O 1.77 -2.06 -0.42", "O 1.91 -0.60 -2.60", "O 1.76 2.73 -0.44", "La 3.31 0.29 -0.42", "La 0.49 1.91 -2.71", "O -2.42 -1.37 1.91"]}, {"method": "HSE06", "charge": 3, "stable_for_fermi_levels_eV": [0.5, 1.33], "net_spin_μB": 0, "structure": "One N lies between the sites, with 2 O at 1.43 to 1.47 Å, 1 Al at 1.83 Å and 2 La at 2.42 to 2.65 Å. A 6-fold site of O is empty, 1.38 Å from the N. Of the host's other atoms, these have drawn apart: Al–O from 1.90 to 2.55 Å.", "energy_eV": {"HSE06": 182.5}, "of_which_Kumagai_Oba_correction_eV": 0.566, "nearest_atoms": ["N 0.04 0.24 -0.64", "O 0.10 1.38 -1.51", "O 0.84 -0.79 -1.32", "Al 1.82 0.54 -0.29", "Al -1.43 -1.25 1.82", "La -1.53 -1.29 -1.66", "O -1.36 0.41 2.67", "O 0.18 -1.69 2.68", "O -1.10 -2.61 0.59", "O 2.58 -0.62 0.72", "La -1.41 2.04 0.67", "O -2.70 -0.54 0.65", "O 1.67 1.96 0.72", "La 1.43 0.43 2.95", "O -2.58 1.05 -1.54", "La 1.39 -2.81 0.67", "Al -1.39 1.95 -2.68", "O 2.92 0.99 -1.54", "O -1.14 0.37 -3.70", "La 1.37 0.42 -3.80"], "next_state_found": {"method": "HSE06", "higher_by_eV": {"HSE06": 0.03}, "net_spin_μB": 0, "structure": "One N lies between the sites, with 2 O at 1.43 to 1.47 Å, 1 Al at 1.84 Å and 2 La at 2.41 to 2.66 Å. A 6-fold site of O is empty, 1.52 Å from the N. Of the host's other atoms, these have drawn apart: Al–O from 1.90 to 2.55 Å."}}, {"method": "HSE06", "charge": 2, "stable_for_fermi_levels_eV": null, "net_spin_μB": 1, "structure": "One N lies on a 6-fold site of O, with 1 O at 1.39 Å, 2 Al at 1.99 to 2.06 Å and 3 La at 2.76 to 2.86 Å. One O lies between the sites, with 1 N at 1.39 Å, 1 Al at 1.87 Å and 2 La at 2.39 to 2.46 Å. A 6-fold site of O is empty, 2.49 Å from the N and 1.14 Å from the O. Those two atoms are 1.39 Å apart. Its largest moments, in μB, are 0.68 on N and 0.18 on O.", "energy_eV": {"HSE06": 183.848}, "of_which_Kumagai_Oba_correction_eV": 0.267}, {"method": "HSE06", "charge": 1, "stable_for_fermi_levels_eV": null, "net_spin_μB": 2, "structure": "One N lies on a 6-fold site of O, with 2 Al at 1.98 Å and 2 La at 2.69 to 2.77 Å. Its largest moments, in μB, are 1.53 on N.", "energy_eV": {"HSE06": 185.233}, "of_which_Kumagai_Oba_correction_eV": 0.066}, {"method": "HSE06", "charge": 0, "stable_for_fermi_levels_eV": [1.33, 1.95], "net_spin_μB": 1, "structure": "One N lies on a 6-fold site of O, with 2 Al at 1.94 Å and 3 La at 2.55 to 2.71 Å. Its largest moments, in μB, are 0.79 on N.", "energy_eV": {"HSE06": 186.491}, "of_which_Kumagai_Oba_correction_eV": 0, "nearest_atoms": ["N 0.00 0.00 0.00", "Al 1.45 0.65 -1.11", "Al -1.29 -0.93 1.12", "La -1.26 2.21 0.03", "O 0.19 -1.51 2.16", "O 2.65 -0.31 0.02", "La -1.24 -0.93 -2.18", "O 0.18 1.57 -2.17", "La 1.43 0.66 2.20", "O -2.70 -0.31 0.02", "O 1.28 -0.90 -2.24", "O -1.11 -2.51 0.04", "O -1.49 0.63 2.23", "O 1.65 2.23 -0.02", "La 1.41 -2.48 -0.01"]}, {"method": "HSE06", "charge": -1, "stable_for_fermi_levels_eV": [1.95, 5.46], "net_spin_μB": 0, "structure": "One N lies on a 6-fold site of O, with 2 Al at 1.90 Å and 4 La at 2.45 to 2.76 Å.", "energy_eV": {"HSE06": 188.436}, "of_which_Kumagai_Oba_correction_eV": 0.06, "nearest_atoms": ["N 0.00 0.00 0.00", "Al 1.42 0.64 -1.09", "Al -1.26 -0.90 1.10", "La -1.22 2.13 0.01", "La -1.22 -0.89 -2.11", "La 1.39 0.61 2.13", "O 0.14 -1.56 2.25", "O 1.29 -0.89 -2.25", "O 2.74 -0.29 -0.03", "O -1.12 -2.52 0.05", "O -1.49 0.63 2.23", "O 0.21 1.61 -2.23", "La 1.39 -2.39 0.01", "O 1.65 2.23 -0.01", "O -2.75 -0.32 0.03", "O -2.49 1.25 -2.16"]}], "search": {"charges_tried": [-3, -2, -1, 0, 1, 2, 3, 4, 5, 6, 7], "r2SCAN_relaxations_in_the_small_cell": 588, "r2SCAN_relaxations_in_the_main_cell": 53, "HSE06_relaxations": 25}, "host_crystal": {"lattice": "relaxed in r²SCAN", "primitive_cell_Å": ["-2.6840 1.5496 4.3700", "-2.6840 -1.5496 -4.3700", "0.0000 -3.0992 4.3700"], "atoms_Å": ["La -2.6840 -1.5496 -1.0925", "La -2.6840 -1.5496 5.4625", "Al 0.0000 0.0000 0.0000", "Al -2.6840 -1.5496 2.1850", "O -2.8458 0.0000 3.2775", "O -2.5221 -3.0992 1.0925", "O -3.9450 -2.4646 3.2775", "O -1.4229 -0.6346 1.0925", "O -1.2610 -2.1842 3.2775", "O -4.1069 -0.9150 1.0925"], "static_permittivity_in_r2SCAN_xx_yy_zz": [25.7, 25.7, 28.8], "supercells": {"small": {"atoms": 80, "nearest_image_Å": 10.7}, "main": {"atoms": 160, "nearest_image_Å": 13.1, "matrix": [[-1, 1, -1], [-1, 1, 3], [3, 1, -1]], "k_point": [0.23, -0.23, -0.25]}, "large": {"atoms": 330, "nearest_image_Å": 16.1}}}, "notes_on_the_results": {"notes_with_values_in_HSE06_unless_they_name_another_method": ["N_O(+4) was, in HSE06, 0.27 eV lower in a cell that had distorted as a whole, which isn't counted."]}, "run_times": ["search of many r²SCAN relaxations, four at a time, in the small cell, 11 runs (80 atoms): 318 to 5,503 s each on 16 vCPUs (AMD EPYC, Intel Xeon).", "r²SCAN relaxation, in the main cell, 54 runs: 46 to 487 s each on 8 vCPUs (AMD EPYC, Intel Xeon).", "HSE06 band edges, in the primitive cell (10 atoms): 12 s on 32 vCPUs (AMD EPYC).", "r²SCAN band edges, in the primitive cell, 2 runs (10 atoms): 6 to 11 s each on 32 vCPUs (AMD EPYC).", "HSE06 relaxation, in the main cell, 26 runs: 6 to 20 s each on one H100.", "r²SCAN relaxation, in the large cell, 8 runs: 5 to 21 s each on one H100.", "PBE0 relaxation, in the main cell, 8 runs: 5 to 13 s each on one H100.", "PBE0 band edges, in the primitive cell (10 atoms): 12 s on 32 vCPUs (AMD EPYC).", "HSE06 band edges, in the primitive cell (10 atoms): 35 s on 16 vCPUs (Intel Xeon).", "PBE0 band edges, in the primitive cell (10 atoms): 26 s on 16 vCPUs (Intel Xeon)."]}